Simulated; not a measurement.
{"formula": "NbFePd6", "space_group": "P4/mmm", "property": "relaxed structure and formation energy", "method": {"name": "r²SCAN", "program": "dft", "known_error": "On magnetic metals in our tests, it missed measured formation enthalpies by 0.08 eV per atom and volumes by 2% on average. Its competing phases and elements may have used any of our builds. Put on one zero, their energies agreed within 0.13 meV per atom in nine of ten, but about one magnetic run in fifty ended in another state."}, "notes": ["A learned potential took the relaxation's first steps, and DFT finished it. No distortion of lower symmetry was looked for, except any that an order of spins or orbitals brings, so the crystal may be unstable against one.", "The hull is built from a list of measured and predicted phases of these elements, in the same method. Most of those were relaxed by a learned potential and then loosely by DFT, which in a few left the potential's cell as it was.", "In our tests the cohesive energies of 22 transition metals missed by 0.4 eV per atom on average, and a compound carries its elements' errors in proportion.", "The states at the Fermi level are averaged over about 0.1 eV.", "A label such as Pd1 counts that element's sites, in the structure's order.", "The formation energy is relative to bcc Nb, ferromagnetic bcc Fe and fcc Pd (ferromagnetic in r²SCAN, unlike the real metal; the moments lower that metal by about 10 meV per Pd atom).", "Our list of phases has no other structure of this formula, so none was compared.", "r²SCAN puts the magnetic metals Cr, Fe and Co too low in energy beside many of their compounds, so one that has been made can seem unstable, most of all where that element is among its competing phases. In our tests, the formation energies of CoSb, Co₂P, Zr₂Co, HfCo₂, FeGe, FeSi and Cr₃Si lay about 0.1 to 0.2 eV per atom above measured ones, but those of Pt's alloys with Cr or Fe (CrPt₃, FePt, FePt₃ and Fe₃Pt) lay about as far below.", "r²SCAN can give a metal moments that are too large, or that the real one lacks, and can choose the wrong order."], "caution": "Some of these results are doubtful; see the notes after them.", "structure": {"cell": {"a": 3.912, "c": 7.767}, "sites": [["Nb", "1a", 0, 0, 0], ["Fe", "1b", 0, 0, 0.5], ["Pd", "1c", 0.5, 0.5, 0], ["Pd", "1d", 0.5, 0.5, 0.5], ["Pd", "4i", 0, 0.5, 0.249]], "relaxed_in": "r²SCAN", "before_relaxation": {"source": "a calculated one from the Alexandria database", "space_group": "P4/mmm", "cell": {"a": 3.945, "c": 7.846}, "sites": [["Nb", "1a", 0, 0, 0], ["Fe", "1b", 0, 0, 0.5], ["Pd", "1c", 0.5, 0.5, 0], ["Pd", "1d", 0.5, 0.5, 0.5], ["Pd", "4i", 0, 0.5, 0.2503]]}}, "values": {"formation_energy_eV_per_atom": -0.312, "energy_above_hull_meV_per_atom": 0, "cohesive_energy_eV_per_atom": 4.77, "band_gap_eV": 0.0, "states_at_fermi_level_per_eV_per_atom": 0.32, "unenhanced_sommerfeld_coefficient_mJ_per_K2_per_mol_of_atoms": 0.76, "density_g_per_cm3": 11.0, "volume_Å3_per_atom": 14.86, "magnetic_order": "antiferromagnetic", "kind_of_order_is_decided_in_this_method": true, "net_moment_μB_per_formula_unit": 0.0, "dimensions_of_bonding": 3, "is_polar": false, "nearest_neighbours_Å": {"Nb–Pd": 2.75, "Pd–Pd": 2.75, "Fe–Pd": 2.76}, "neighbours": {"Nb": "12 Pd (8 at 2.75 and 4 at 2.77 Å) [cuboctahedron]", "Fe": "12 Pd (8 at 2.76 and 4 at 2.77 Å) [cuboctahedron]", "Pd1": "8 Pd at 2.75 Å and 4 Nb at 2.77 Å [cuboctahedron]", "Pd2": "8 Pd at 2.76 Å and 4 Fe at 2.77 Å [cuboctahedron]", "Pd3": "2 Nb at 2.75 Å, 8 Pd (2 at 2.75, 2 at 2.76 and 4 at 2.77 Å) and 2 Fe at 2.76 Å [cuboctahedron]"}, "shortest_distances_of_other_pairs_Å": {"Nb–Fe": 3.88, "Nb–Nb": 3.91, "Fe–Fe": 3.91}, "lowest_mixture_of_other_formulas": [{"formula": "FePd2", "space_group": "I4/mmm", "share_of_atoms": 0.375, "formation_energy_eV_per_atom": -0.161, "structure_is_from": "Alexandria"}, {"formula": "NbPd5", "space_group": "Cmmm", "share_of_atoms": 0.375, "formation_energy_eV_per_atom": -0.357, "structure_is_from": "Alexandria"}, {"formula": "NbPd3", "space_group": "Pmmn", "share_of_atoms": 0.25, "formation_energy_eV_per_atom": -0.442, "structure_is_from": "the Materials Project"}], "energy_above_that_mixture_meV_per_atom": -7}, "notes_on_the_results": {"notes": ["In its magnetic order, a distortion strains the crystal by up to 0.3%, which is averaged out in the structure that is given."]}, "run_times": {"relaxation_and_ground_state": ["The learned potential PET-OMat, first guess at the structure, which DFT may not use (8 atoms): 9 s on 4 vCPUs (AMD EPYC).", "r²SCAN single point, 10 runs: from 9 s (8 atoms, 294 k-points, light settings) to 46 s (16 atoms, 196 k-points, spin-polarised, light settings) on 4 vCPUs (AMD EPYC), summing to 3.6 min.", "r²SCAN single point, 4 runs (16 atoms, spin-polarised): from 12 s (192 k-points, light settings) to 33 s (400 k-points) on 16 vCPUs (AMD EPYC), summing to 82 s.", "r²SCAN relaxation, 2 runs (spin-polarised): 11 s (8 atoms, 294 k-points, 5 steps) and 29 s (16 atoms, 160 k-points, 4 steps) on 16 vCPUs (AMD EPYC).", "r²SCAN single point with band energies (16 atoms, 400 k-points, bands at 190 k-points, spin-polarised): 81 s on 16 vCPUs (AMD EPYC).", "Together these used 69 vCPU-minutes."]}}